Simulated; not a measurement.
{"formula": "LaSc2Zn", "space_group": "P4/mmm", "property": "magnetic moments under pressure", "method": {"name": "r²SCAN, from cells of slightly less and more volume with the shape and atoms relaxed, at 0 K", "program": "dft", "known_error": "In our tests of r²SCAN on three strongly magnetic metals, the net moment's fall with pressure was within 12% of the measured one in two of them, but three times too small in YFe₂, and in 29 crystals whose d ln m/d ln V was 1 or more, another meta-GGA found no magnetic order in half, and typically differed by a factor of two in the rest."}, "notes": ["The remaining notes are on the crystal's structure and ground state.", "r²SCAN can give a metal moments that are too large, or that the real one lacks, and can choose the wrong order."], "structure": {"cell": {"a": 3.438, "c": 8.256}, "sites": [["La", "1a", 0, 0, 0], ["Sc", "2h", 0.5, 0.5, 0.306], ["Zn", "1b", 0, 0, 0.5]], "relaxed_in": "r²SCAN", "starting_structure": "a calculated one from the Alexandria database"}, "values": {"log_moment_slope_with_log_volume": 0.55, "hydrostatic_bulk_modulus_GPa": 50.2}, "ground_state": {"method": "r²SCAN", "program": "dft", "energy_above_hull_meV_per_atom": 68, "magnetic_order": "antiferromagnetic"}, "notes_on_the_results": {"notes": ["With 2% less and more volume (steps of 0.02 in ln V), and the shape and atoms relaxed, in the same magnetic order, the pressure changes by +1.04 and −0.97 GPa, which is a bulk modulus of 50.2 GPa. Each 1% of volume changes a by 0.34% and c by 0.33%.", "The integral of the spin density's size, which is 0.58 μB per atom, changes by −1.21% when squeezed and by +1.00% when stretched, so d ln m/d ln V is 0.55."]}, "run_times": {"this_property": ["r²SCAN relaxation in a fixed cell, 5 runs (8 atoms, 484 k-points, spin-polarised): from 18 s (1 step) to 34 s (3 steps) on 16 vCPUs (Intel Xeon), summing to 2.4 min."]}}